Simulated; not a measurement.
{"step": "SiCl* + H* → HCl* + Si*", "face": "ZrSi₂(021)", "about": "Part of a network of reactions for the thermal atomic layer deposition of ZrSi2 on itself. The slab was cut from the crystal at rev-vdW-DF2's lattice (a = 3.698, b = 14.789, c = 3.674 Å), and is 8.9 Å thick, with its lowest 56% of atoms held and Si outermost. In rev-vdW-DF2 it had the lowest surface energy, by only 2.8%, of 36 endings of 9 low-index faces that aren't polar, each in its smallest cell, at chemical potentials midway between those of the film's equilibria with its two neighbouring solids. In rev-vdW-DF2's tests of this slab with Cl, CO and an adatom, a finer k-mesh than the energies' moved an energy of adsorption by up to 0.02 eV (1.3%), a wider cell (where the site was the same) by 0.03 eV (2.3%), and more held layers by 0.10 eV (7.1%), where the percentages are of those energies' mean size. By rev-vdW-DF2's static energies this ending would take up more Si even at the film's Si-poor limit, so a lone fragment here binds to a face that would probably be partly covered.", "method": "Plane-wave PAW DFT in our DFT code. rev-vdW-DF2 made the structures and vibrations, from starts that learned potentials proposed, and r²SCAN+rVV10, optB88-vdW and RPBE are single points on those structures. optB88-vdW is close kin to rev-vdW-DF2, so their agreement shows little, and RPBE has no dispersion, so it binds large fragments too weakly. A star marks what is adsorbed. Each fragment is alone in its cell on a clean face, where a film that grows is crowded and rough. Energies are electronic, with no zero-point energy unless they say so. The slab is Zr18Si36, with its lowest 30 atoms held, in a cell of 0.92 nm² by 25 Å, with a dipole correction. Its k-mesh is 2×2 shifted for structures and 3×3 for energies, which are extrapolated from a Gaussian smearing of 0.2 eV. Each energy had a search for lower electronic states. rev-vdW-DF2's also tested for a magnet, and the other methods have spin only where it found one. Wavenumbers are with the slab held still, so by the reduced mass the stretch of a bond to one of its atoms is too low, by up to about half where that atom is much the lighter. Reactants and products are each at their lowest found, and apart, from runs that aren't among those timed here. Atoms count as bonded within 1.22 times the sum of their covalent radii plus 0.1 Å, and hollows of different stacking aren't told apart.", "search": "The learned potential PET-MAD began 18 scans and 40 guesses with the bonds half made, and refined the lowest, which it also tried at 24 other places. Another learned potential climbed from 32 copies of the lowest tops. DFT tried 3 of the lowest paths, and a lower one may exist. Moves between sites and conformers are taken to be faster than the step. One calculator jumped between all these structures, which is the likely cause of any warning on its trajectory's energy.", "known_errors": ["Against 15 barriers of small molecules on Ru, Rh, Ir and NiAl, derived from measurements (three are those of functionals that match molecular beams, one of them RPBE), the mean absolute error was 0.41 eV (46% of the mean size) in rev-vdW-DF2, 0.50 (55%) in r²SCAN+rVV10, 0.35 (39%) in optB88-vdW and 0.16 (18%) in RPBE. On average rev-vdW-DF2 put the 7 from the gas 0.56 eV (77%) too low, the 5 splittings on the surface 0.29 eV (31%) too low and the 3 recombinations 0.28 eV (22%) too high. In rev-vdW-DF2, 29 differences between them of over 0.2 eV (0.87 on average) were 58% off, and 86% had the right sign. So rev-vdW-DF2 missed our pass mark (0.2 eV and 25%, with differences under 50% off and 85% right in sign). RPBE met it. Trends between faces are barely tested. No measured case had a halogen, a precursor or a large ligand, or was on Mo or a silicide.", "A random 162 steps were searched again on PET-MAD alone, about three times as hard and from another seed. In rev-vdW-DF2 its top was over 0.1 eV lower (about 14% of a typical barrier) in 24, and that much higher in 11. Only 10 of the lower ones were converged saddles that lead to the products, and those were at most 0.5 eV lower.", "As a test of the program alone, VASP made r²SCAN+rVV10 single points on the same structures for 1099 steps of smaller fragments without spin. Its barriers differed from our DFT code's by a mean 0.004 eV (0.6% of their mean size), and by at most 0.03."], "outcome": "The top is a saddle that was converged on DFT's forces, with a negative curvature along its mode. DFT relaxations from its two sides gave the structures before and after it. Those could stop at 0.05 eV/Å, so either may be a shelf and no true minimum.", "top_above_the_reactants_eV": {"rev-vdW-DF2": 1.87, "r²SCAN+rVV10": 2.05, "optB88-vdW": 1.92, "RPBE": 1.87, "range": "0.18 eV, 9% of their mean size (0.18 eV without RPBE)"}, "reaction_energy_eV": {"rev-vdW-DF2": 1.6, "r²SCAN+rVV10": 1.77, "optB88-vdW": 1.55, "RPBE": 1.69, "range": "0.22 eV, 13% of their mean size (0.22 eV without RPBE)", "signs": "agree"}, "rates": {"about": "By transition-state theory, at kT/h over the highest in free energy of the top and the two sides, with no tunnelling, diffusion or count of equivalent paths. Where two fragments meet, a constant is per site, and is to be multiplied by both coverages. The adsorbate's atoms vibrate harmonically on a rigid slab, with imaginary modes and those under 50 cm⁻¹ raised to that, which understates the entropy of what is loosely bound.", "°C": [200, 300, 400], "forward": {"rev-vdW-DF2_zero_point_change_to_the_top_eV": -0.09, "rev-vdW-DF2_prefactor_over_the_top_at_300_°C_per_s": "5.7e+12", "log10_rate_constant_per_s": {"rev-vdW-DF2": [-6.2, -2.9, -0.5], "r²SCAN+rVV10": [-8.2, -4.5, -1.9], "optB88-vdW": [-6.8, -3.3, -0.9], "RPBE": [-6.3, -2.9, -0.5], "range": [2.0, 1.6, 1.4], "range_without_RPBE": [2.0, 1.6, 1.4]}}, "backward": {"rev-vdW-DF2_zero_point_change_to_the_top_eV": -0.09, "rev-vdW-DF2_prefactor_over_the_top_at_300_°C_per_s": "1.1e+12", "log10_rate_constant_per_s": {"rev-vdW-DF2": [10.2, 10.6, 10.8], "r²SCAN+rVV10": [10.0, 10.4, 10.6], "optB88-vdW": [9.1, 9.6, 10.0], "RPBE": [11.1, 11.3, 11.4], "range": [2.0, 1.7, 1.4], "range_without_RPBE": [1.1, 1.0, 0.8]}}}, "in_rev-vdW-DF2": {"apart": {"SiCl*": "Si to 3 Si and 2 Zr", "H*": "H to 1 Si and 1 Zr", "HCl*": "Cl to 1 Zr", "Si*": "Si to 2 Si and 2 Zr"}, "along_the_path": {"before": {"eV_against_the_top_on_the_structures_mesh": -1.32, "parting_Si1–Cl2_Å": 2.09, "forming_Cl2–H3_Å": 3.58, "bonded": "Si to 3 Si and 2 Zr; H to 1 Si"}, "top": {"eV_against_the_top_on_the_structures_mesh": 0.0, "parting_Si1–Cl2_Å": 2.64, "forming_Cl2–H3_Å": 1.49, "bonded": "Si to 3 Si and 2 Zr"}, "after": {"eV_against_the_top_on_the_structures_mesh": -0.11, "parting_Si1–Cl2_Å": 3.38, "forming_Cl2–H3_Å": 1.32, "bonded": "Si to 3 Si and 3 Zr"}}, "at_the_top": {"bonds_to_the_slab_Å": {"Si1–Si(s)": [2.39, 2.39, 2.53], "Si1–Zr(s)": [2.86, 2.86]}, "own_bonds_Å": {"Si1–Cl2": 2.64, "Cl2–H3": 1.49}, "bader_charge_e": -0.3, "bader_charges_e": {"Si1": -0.07, "Cl2": -0.41, "H3": 0.18}, "work_function_eV": {"clean": 4.95, "with_it": 4.98}, "d_band_centre_of_the_bonded_atoms_when_clean_eV": 1.31, "largest_move_of_a_slab_atom_Å": 0.18, "wavenumbers_cm-1": "404i 31 100 205 211 288 550 559 736", "structure_Å": "Si1 0.00 0.00 0.40; Cl2 -1.10 0.74 2.68; H3 -2.00 1.34 1.65; Si(s) 0.26 -0.18 -2.11; Zr(s) -0.32 2.40 -1.12; Zr(s) -2.35 -0.61 -1.12; Si(s) -0.12 -2.22 -0.47; Si(s) 2.01 0.95 -0.47"}}, "run_times": ["a search for a fragment's poses with the learned potential PET-MAD (56 atoms): 64 s on 16 vCPUs (Intel Xeon).", "a search for a step's saddles with the learned potential PET-MAD (57 atoms): 1,035 s on 16 vCPUs (Intel Xeon).", "rev-vdW-DF2 search for a saddle and its ends in our DFT code, with the learned potential PET-MAD choosing the steps (57 atoms): 376 s on 16 vCPUs (AMD EPYC).", "rev-vdW-DF2 relaxation of a slab in our DFT code (54 atoms): 18 s on 16 vCPUs (AMD EPYC).", "rev-vdW-DF2 single point on a slab in our DFT code, with a search for lower electronic states, 3 runs (54 to 57 atoms): 11 to 205 s each on 16 vCPUs (AMD EPYC, Intel Xeon).", "r²SCAN+rVV10 single point on a slab in our DFT code, with a search for lower electronic states, 2 runs (54 to 57 atoms): 73 to 105 s each on 16 vCPUs (AMD EPYC, Intel Xeon).", "optB88-vdW single point on a slab in our DFT code, with a search for lower electronic states, 2 runs (54 to 57 atoms): 40 to 50 s each on 16 vCPUs (AMD EPYC, Intel Xeon).", "RPBE single point on a slab in our DFT code, with a search for lower electronic states, 2 runs (54 to 57 atoms): 16 to 22 s each on 16 vCPUs (AMD EPYC).", "searches for saddles and their ends with a learned potential, and not DFT (57 atoms): 39 s on one shared H100.", "rev-vdW-DF2 force constants of an adsorbate by finite differences in our DFT code (57 atoms): 226 s on 16 vCPUs (Intel Xeon)."]}